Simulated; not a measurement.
{"formula": "Y3ZnGa3Sn2", "space_group": "P-62m", "property": "Mössbauer parameters", "of": {"nucleus": "119Sn"}, "method": {"name": "r²SCAN", "program": "dft", "known_error": "In our tests its isomer shifts missed 27 measured ones by 0.12 mm/s on average, and its splittings were typically a quarter off, and too large for tin(II)."}, "notes": ["The parameters are for atoms at rest. Velocities are for the γ ray of 23.87 keV. The splitting has the sign of eQVzz, for the excited level's tabulated quadrupole moment Q of −132 mb (Stone, IAEA, INDC(NDS)-0833, 2021).", "The isomer shift is against CaSnO₃ or SnO₂, from the density at the nucleus by a straight line that is fitted to the measured shifts of 27 sites. How well it ranks similar crystals hasn't been tested.", "Spin–orbit coupling is left out, which can move the gradients at and beside Sn. In our tests it moved some heavy elements' by next to nothing, and Bi's in Bi₂Se₃ by over half."], "values": {"sites": {"Sn": {"isomer_shift_mm_per_s": 1.85, "quadrupole_splitting_mm_per_s": 1.31, "Vzz_1e21_V_per_m2": -15.8, "asymmetry": 0, "Vzz_axis": "along c"}}}, "structure": {"cell": {"a": 7.386, "c": 4.232}, "sites": [["Y", "3f", 0.3803, 0, 0], ["Zn", "1a", 0, 0, 0], ["Ga", "3g", 0.7643, 0, 0.5], ["Sn", "2d", "1/3", "2/3", 0.5]], "relaxed_in": "r²SCAN", "starting_structure": "a calculated one from the Alexandria database"}, "ground_state": {"method": "r²SCAN", "program": "dft", "energy_above_hull_meV_per_atom": 139, "magnetic_order": "none"}, "notes_on_the_results": {"notes": ["By Löwdin's projections, Sn's valence shell holds 1.26 s and 2.98 p electrons, of which the p orbital along the axis of Vzz holds 1.14 electrons, and the two across it 0.92 each on average. These counts move charge from anions to cations, so they compare only between sites with like neighbours, and to about 0.03 electron. In our tests such counts followed large changes of a gradient, but not always those of about 10%. In a few test crystals an s electron was worth about +3.6 mm/s of shift, and a p electron −0.4."]}, "run_times": {"this_property": ["r²SCAN single point with electric field gradients (9 atoms, 2,299 k-points): 20 s on 16 vCPUs (Intel Xeon).", "r²SCAN single point with electric field gradients (9 atoms, 1,215 k-points): 57 s on 4 vCPUs (Intel Xeon).", "r²SCAN single point (9 atoms, 588 k-points): 56 s on 4 vCPUs (Intel Xeon).", "Together these used 13 vCPU-minutes."]}}